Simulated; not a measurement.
{"formula": "C15H10F5NO", "space_group": "Cc", "property": "effective masses", "method": {"name": "r²SCAN+rVV10 without spin–orbit coupling or phonons, as the bare bands' conductivity masses, averaged over each edge's carriers at 300 K", "program": "The DFT code and BoltzTraP2 26.3.1"}, "notes": ["A carrier's mass is the harmonic mean over directions.", "The distance to the next band is the least at one k-point, among the states within 0.1 eV of the edge.", "A density-of-states mass gives the effective density of states at 300 K, and can lie under the conductivity mass where a band isn't parabolic.", "Values are capped at 50 mₑ. A heavier mass is only rough, and the interpolation's noise can make it far too light.", "Coordinates of k are in the reciprocal axes of the conventional cell.", "The remaining notes are on the crystal's structure and ground state.", "In a crystal of molecules, the gap in r²SCAN+rVV10 was typically 35 to 45% narrower than by G₀W₀ in our tests."], "structure": {"cell": {"a": 12.791, "b": 10.776, "c": 9.611, "beta": 105.52}, "sites": [["C", "4a", 0, 0.0175, 0], ["C", "4a", 0.0754, 0.2962, 0.0525], ["C", "4a", 0.1766, 0.2236, 0.0598], ["C", "4a", 0.1739, 0.1066, 0.9956], ["C", "4a", 0.2084, 0.4296, 0.8137], ["C", "4a", 0.2226, 0.3156, 0.7539], ["C", "4a", 0.278, 0.2731, 0.1281], ["C", "4a", 0.2686, 0.0422, 0.993], ["C", "4a", 0.2624, 0.0783, 0.4139], ["C", "4a", 0.2983, 0.4945, 0.8925], ["C", "4a", 0.3259, 0.2677, 0.7726], ["C", "4a", 0.3728, 0.2091, 0.1322], ["C", "4a", 0.368, 0.0949, 0.0638], ["C", "4a", 0.4028, 0.4498, 0.9099], ["C", "4a", 0.4144, 0.3354, 0.8495], ["H", "4a", 0.0395, 0.2696, 0.1392], ["H", "4a", 0.0141, 0.2807, 0.9505], ["H", "4a", 0.0587, 0.0196, 0.8237], ["H", "4a", 0.0935, 0.3952, 0.0628], ["H", "4a", 0.2104, 0.1452, 0.4487], ["H", "4a", 0.2282, 0.0653, 0.2977], ["H", "4a", 0.2823, 0.3648, 0.1759], ["H", "4a", 0.3427, 0.1189, 0.4305], ["H", "4a", 0.4506, 0.2499, 0.1856], ["H", "4a", 0.442, 0.0456, 0.0643], ["O", "4a", 0.0093, 0.0385, 0.1284], ["N", "4a", 0.0724, 0.0503, 0.9276], ["F", "4a", 0.0125, 0.2153, 0.3705], ["F", "4a", 0.1086, 0.4741, 0.7975], ["F", "4a", 0.1368, 0.2507, 0.6814], ["F", "4a", 0.2824, 0.3969, 0.4509], ["F", "4a", 0.3395, 0.1564, 0.7207]], "relaxed_in": "r²SCAN+rVV10", "starting_structure": "a measured one from the Crystallography Open Database"}, "values": {"electron_mass_mₑ": 37, "electron_masses_by_direction_mₑ": {"at 4° from c": 16, "at 4° from the normal to the bc plane": "over 50", "along b": "over 50"}, "electron_density_of_states_mass_mₑ": 15, "effective_density_of_conduction_states_at_300_K_per_cm3": 1.5e+21, "conduction_bottom_at": "Γ", "distance_to_the_next_conduction_band_eV": 0.0, "hole_mass_mₑ": 13, "hole_masses_by_direction_mₑ": {"along [10−1]": 8.3, "at 18° from [101]": 16, "along b": 18}, "hole_density_of_states_mass_mₑ": 6.7, "effective_density_of_valence_states_at_300_K_per_cm3": 4.4e+20, "valence_top_at": "zone-boundary point k = (1, 0, 0)", "distance_to_the_next_valence_band_eV": 0.0}, "ground_state": {"method": "r²SCAN+rVV10", "program": "dft", "energy_above_hull_meV_per_atom": 331, "magnetic_order": "none"}, "notes_on_the_results": {"notes": ["Electrons, whose edge lies at Γ: 15.8 mₑ at 4° from c, 86 at 4° from the normal to the bc plane and 150 along b, with a harmonic mean of 36.7. Their density-of-states mass, with all bands and valleys, is 15.1 mₑ. At the edge's own wavevector, the next band lies 0.13 eV higher. Among the states within 0.1 eV of the edge, that vertical distance falls to zero.", "The remaining notes are on the crystal's structure and ground state.", "Its volume ends 9% smaller and its cell's b ends 6% shorter than in the measured structure from which it began. The calculation leaves out thermal and zero-point expansion."], "on_the_method": {"known_error": "We have no test on crystals of molecules or on bands as narrow as its electrons' and holes', whose masses depend strongly on the functional, and whose real carriers often hop as small polarons."}}, "run_times": {"this_property": ["r²SCAN+rVV10 single point with band energies, 5 runs (64 atoms, 18 k-points): from 24 s (bands at 17 k-points) to 4.7 min (bands at 320 k-points) on 16 vCPUs (Intel Xeon), summing to 12 min.", "BoltzTraP2, band interpolation and Boltzmann transport (64 atoms, 7 bands, 154 irreducible k-points): 3 s on 4 vCPUs (AMD EPYC).", "Together these used 3.1 vCPU-hours."]}}